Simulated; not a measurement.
{"formula": "Tl2HfSb2O6", "space_group": "C2/m", "property": "electric field gradients and quadrupole couplings", "method": {"name": "r²SCAN+rVV10", "program": "dft", "known_error": "In our tests on 74 crystals, 83 quadrupole couplings of various elements lay typically 10% from the measured ones, and within 25% four times in five, though small ones can be far off."}, "notes": ["The gradients are for atoms at rest. Vzz is the tensor's principal value of largest size. A coupling is the size of eQVzz/h, for the isotope's tabulated quadrupole moment Q (Stone, IAEA, INDC(NDS)-0833, 2021). A site's number counts its element's sites in the structure's order.", "Spin–orbit coupling is left out, which can move the gradients at and beside Tl, Hf and Sb. In our tests it moved some heavy elements' by next to nothing, and Bi's in Bi₂Se₃ by over half.", "We haven't compared a gradient at Tl with measurement, so the known error doesn't cover it."], "caution": "The crystal's structure or ground state is in some doubt; see the notes after the results.", "structure": {"cell": {"a": 9.339, "b": 5.896, "c": 7.309, "beta": 108.29}, "sites": [["Tl", "4i", 0.2229, 0, 0.6612], ["Hf", "2a", 0, 0, 0], ["Sb", "4i", 0.4013, 0, 0.2514], ["O", "4i", 0.2278, 0, 0.0204], ["O", "8j", -0.0292, 0.2568, 0.7935]], "relaxed_in": "r²SCAN+rVV10", "starting_structure": "a calculated one from the Alexandria database"}, "values": {"sites": {"Tl": {"Vzz_1e21_V_per_m2": -10.9, "asymmetry": 0.31}, "Hf": {"Vzz_1e21_V_per_m2": 14.1, "asymmetry": 0.03, "isotope": "177Hf", "quadrupole_coupling_size_MHz": 1146, "highest_NQR_line_MHz": 246}, "Sb": {"Vzz_1e21_V_per_m2": -27.7, "asymmetry": 0.18, "Vzz_axis": "at 65° to its shortest bond (to O)", "isotope": "121Sb", "quadrupole_coupling_size_MHz": 364, "highest_NQR_line_MHz": 108}, "O1": {"Vzz_1e21_V_per_m2": 7.71, "asymmetry": 0.38, "isotope": "17O", "quadrupole_coupling_size_MHz": 4.77, "highest_NQR_line_MHz": 1.39}, "O2": {"Vzz_1e21_V_per_m2": 7.66, "asymmetry": 0.44, "isotope": "17O", "quadrupole_coupling_size_MHz": 4.74, "highest_NQR_line_MHz": 1.37}}}, "ground_state": {"method": "r²SCAN+rVV10", "program": "dft", "energy_above_hull_meV_per_atom": 88, "magnetic_order": "none"}, "notes_on_the_results": {"notes": ["By Löwdin's projections, Sb's p orbital along the axis of Vzz holds 0.88 electrons, and the two across it 0.58 each on average. These counts move charge from anions to cations, so they compare only between sites with like neighbours, and to about 0.03 electron. In our tests such counts followed large changes of a gradient, but not always those of about 10%.", "The remaining notes are on the crystal's structure and ground state.", "The crystal's relaxation moved far from the starting structure.", "At its size, the gap in r²SCAN+rVV10 is typically 20 to 40% too narrow, by our tests, and can be under half the real one."]}, "run_times": {"this_property": ["r²SCAN+rVV10 single point with electric field gradients (11 atoms, 192 k-points): 12 s on 16 vCPUs (AMD EPYC).", "r²SCAN+rVV10 single point (11 atoms, 192 k-points): 14 s on 16 vCPUs (Intel Xeon).", "Together these used 6.9 vCPU-minutes."]}}